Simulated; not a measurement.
{"formula": "Na6CaI8", "space_group": "Fm-3m", "property": "spin–orbit splittings at the band edges", "method": {"name": "r²SCAN with spin–orbit coupling", "program": "dft", "known_error": "In our tests on 11 semiconductors with no atom heavier than tellurium, r²SCAN's split-off energies were typically 5% under the measured ones (in Carrier and Wei, arXiv:cond-mat/0403409), while its gaps are usually too narrow, and its spin splittings have had only one test against measurement (Sakano et al., arXiv:1205.3005)."}, "notes": ["The bands, and so the gap, were made self-consistent with spin–orbit coupling, with no atom moved.", "The crystal has an inversion, which with time reversal keeps every level twofold, so no band's spins are split.", "The remaining notes are on the crystal's structure and ground state.", "The gap of a halide in r²SCAN+rVV10 is typically 25 to 35% too narrow, by our tests.", "With spin–orbit coupling a gap in r²SCAN+rVV10 is usually too narrow, so it needn't be nearer the real one than the gap without."], "caution": "Some of these results are doubtful; see the notes after them.", "values": {"r²SCAN_gap_without_the_coupling_eV": 4.63, "r²SCAN_gap_with_the_coupling_eV": 4.3, "valence_top_at": "Γ", "conduction_bottom_at": "Γ", "valence_spin_splitting_meV": 0, "valence_spin_splitting_coefficient_α_eV_Å": 0, "conduction_spin_splitting_meV": 0, "conduction_spin_splitting_coefficient_α_eV_Å": 0}, "structure": {"cell": {"a": 12.767}, "sites": [["Na", "24d", 0, 0.25, 0.25], ["Ca", "4a", 0, 0, 0], ["I", "8c", 0.25, 0.25, 0.25], ["I", "24e", 0.2459, 0, 0]], "relaxed_in": "r²SCAN+rVV10", "starting_structure": "a calculated one from the Alexandria database"}, "ground_state": {"method": "r²SCAN+rVV10", "program": "dft", "energy_above_hull_meV_per_atom": 1, "magnetic_order": "none"}, "notes_on_the_results": {"notes": ["Without the coupling, the valence edge at Γ is a threefold level. With it, the second pair of levels there lies under 1 meV lower than the first, and the third 367 meV lower. The closest fit to one threefold level has a split-off energy of 367 meV. That doesn't count as a value, since without the coupling another level lies 334 meV lower, and the coupling here may be strong enough to mingle the two.", "Without the coupling, the conduction edge isn't a threefold level that lies clear of the other bands, so it gets no split-off energy."]}, "run_times": {"this_property": ["r²SCAN single point, 2 runs (15 atoms): 6 s (16 k-points) and 10 s (4×4×4 k-mesh) on 4 vCPUs (AMD EPYC).", "r²SCAN single point with band energies, 2 runs (15 atoms, 16 k-points): 5 s (bands at 2 k-points) and 16 s (bands at 22 k-points) on 4 vCPUs (AMD EPYC).", "r²SCAN+SOC single point with band energies (15 atoms, 16 k-points, with a search for the band edges over many further k-points): 11 s on 16 vCPUs (AMD EPYC).", "Together these used 5.4 vCPU-minutes."]}}